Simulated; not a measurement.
{"formula": "ZnV2O6", "space_group": "P-1", "property": "Bader charges", "method": {"name": "r²SCAN, with Bader's analysis of the density", "program": "our DFT code", "known_error": "In our tests on over 100 crystals, our DFT code's and VASP's mean charges of an element differed by 0.01 e in the median, and by about 0.3 e at most, in perchlorates, where our DFT code's match a calculation with all the electrons."}, "notes": ["Sites are numbered by element in the order of the structure's list, and are given only where an element's atoms differ by 0.05 e or more.", "A Bader charge is not an oxidation state: in a salt it's usually smaller, and in an alloy it also counts how the atoms share the space.", "Our own script averages the atoms' charges, and gives any maximum of the density on a bond between two like atoms of a non-metal or metalloid to those atoms.", "The remaining notes are on the crystal's structure and ground state.", "In our tests on thirteen oxides of pentavalent V, the gap in r²SCAN was from 13% narrower than the measured one to 30% wider, and more often wider."], "structure": {"cell": {"a": 4.829, "b": 7.187, "c": 8.883, "alpha": 102.28, "beta": 90.15, "gamma": 93.1}, "sites": [["Zn", "1a", 0, 0, 0], ["Zn", "2i", 0.0208, 0.023, 0.6688], ["V", "2i", 0.1233, 0.5836, 0.7632], ["V", "2i", 0.4552, 0.7126, 0.1064], ["V", "2i", 0.4575, 0.7132, 0.471], ["O", "2i", 0.1074, 0.8222, 0.8003], ["O", "2i", 0.1687, 0.8431, 0.1407], ["O", "2i", 0.1714, 0.8452, 0.4821], ["O", "2i", 0.1936, 0.521, 0.2534], ["O", "2i", 0.3018, 0.5286, 0.9228], ["O", "2i", 0.301, 0.5264, 0.5856], ["O", "2i", 0.3459, 0.1666, 0.3936], ["O", "2i", 0.3493, 0.1651, 0.9878], ["O", "2i", 0.3722, 0.2205, 0.7013]], "relaxed_in": "r²SCAN", "starting_structure": "a calculated one from the Open Quantum Materials Database"}, "values": {"mean_charges_e": {"Zn": 1.47, "V": 2.31, "O": -1.01}, "charges_of_unlike_sites_e": {"O1": -1.03, "O2": -1.03, "O3": -1.04, "O4": -1.01, "O5": -1.12, "O6": -1.12, "O7": -0.82, "O8": -0.85, "O9": -1.11}, "mean_basin_volumes_Å3": {"Zn": 8.4, "V": 6.9, "O": 13.0}}, "ground_state": {"method": "r²SCAN", "program": "our DFT code", "energy_above_hull_meV_per_atom": 9, "magnetic_order": "none"}, "run_times": {"this_property": ["Our DFT code, r²SCAN single point with Bader charges (27 atoms, 160 k-points): 29 s on 16 vCPUs (AMD EPYC)."]}}